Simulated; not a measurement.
{"formula": "Ti4GeSi7", "space_group": "I2_12_12_1", "property": "surface energy and work function", "of": {"face": "(1 0 1)", "terminations": ["half a plane of Ti, with Si at 0.22 Å and Ge at 0.54 Å beneath it as cut", "half a plane of Ti, with Si at 0.22 Å and Ge at 0.54 Å beneath it as cut"]}, "method": {"name": "r²SCAN on a slab", "program": "dft", "known_error": "In our r²SCAN tests, work functions were 0.2 eV too low on average and up to 0.7 (37 faces of 16 crystals), and five elements' mean surface energies within 21% of measurement; compounds' are untested."}, "notes": ["The surface stress is rough: in our test on one face of a metal, it went from 0.8 to 1.9 N/m with the mesh and the thickness.", "The cut leaves half of one plane on each side, and a face that ends in a whole plane can have very different values.", "The slab's two sides end in the same planes, but their atoms may lie differently, so its energy and stress are their means, and any pair of numbers has one for each.", "The slab is bare and stoichiometric. A learned potential (PET-OMat) chose its cut and starting positions, from which r²SCAN relaxed it, with its middle held. A reconstruction may have been missed, and no other thickness was tried."], "values": {"mean_surface_energy_J_per_m2": 1.92, "work_function_eV": [3.89, 3.89], "mean_tensile_surface_stress_averaged_over_directions_N_per_m": 0.8, "outer_atoms_move_out_from_slab_middle_A": [{"Ti": -0.16}, {"Ti": -0.14}]}, "structure": {"cell": {"a": 8.28, "b": 8.553, "c": 9.618}, "sites": [["Ti", "4a", 0.2494, 0, 0.25], ["Ti", "4b", 0.25, 0.5006, 0], ["Ti", "4c", 0, 0.25, 0.3747], ["Ti", "4c", 0, 0.25, 0.8766], ["Ge", "4a", 0.5862, 0, 0.25], ["Si", "4a", 0.9164, 0, 0.25], ["Si", "8d", 0.0894, 0.0015, 0.0031], ["Si", "8d", 0.1624, 0.2509, 0.1257], ["Si", "8d", 0.1633, 0.2461, 0.6218]], "relaxed_in": "r²SCAN", "starting_structure": "an ordered model of a disordered alloy, made by putting other elements into a structure from the Materials Project or the Crystallography Open Database and relaxing it with the learned potential PET-OMat", "slab": {"atoms": 96, "thickness_A": 12.6, "surface_cell": {"a": 7.65, "b": 14.31, "gamma": 82.3}}}, "ground_state": {"method": "r²SCAN", "program": "dft", "energy_above_hull_meV_per_atom": 45, "magnetic_order": "none"}, "notes_on_the_results": {"notes": ["Relaxing forms new Si–Si bonds of 2.48 Å in place of severed ones.", "The cut breaks 22.1 Ti–Si (2.56 to 2.81 Å), 12.9 Si–Si (2.51 to 2.82 Å), 9.2 Ti–Ge (2.56 to 2.79 Å), 7.4 Ti–Ti (3.21 to 3.22 Å) and 3.7 Ge–Si (2.84 Å) bonds per nm², for the two new faces together.", "Another cut of this face gives 1.93 J/m², as the mean of its two sides."]}, "run_times": {"this_property": ["The learned potential PET-OMat, first guess at the structure, which DFT may not use (24 atoms): 13 s on 4 vCPUs (AMD EPYC).", "The learned potential PET-OMat, screening and relaxations of candidate slabs, 4 runs: from 1.7 min (at most 112 atoms, 1 face) to 3.9 min (at most 112 atoms, 13 faces) on 16 vCPUs, summing to 10 min.", "r²SCAN relaxation in a fixed cell, 6 runs (cell with vacuum): from 65 s (48 atoms, 25 k-points, 6 steps) to 4.8 min (96 atoms, 15 k-points, 13 steps) on 16 vCPUs (AMD EPYC), summing to 17 min.", "r²SCAN single point, 11 runs: from 59 s (24 atoms, 704 k-points) to 4.4 min (120 atoms, 24 k-points, cell with vacuum) on 16 vCPUs (AMD EPYC), summing to 24 min.", "Together these used 14 vCPU-hours.", "These runs were for 6 cuts of its faces together."]}}